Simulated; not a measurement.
{"formula": "YZnPS", "space_group": "R-3m", "property": "spin–orbit splittings at the band edges", "method": {"name": "r²SCAN with spin–orbit coupling", "program": "dft", "known_error": "In our tests on 11 semiconductors with no atom heavier than tellurium, r²SCAN's split-off energies were typically 5% under the measured ones (in Carrier and Wei, arXiv:cond-mat/0403409), while its gaps are usually too narrow, and its spin splittings have had only one test against measurement (Sakano et al., arXiv:1205.3005)."}, "notes": ["The bands, and so the gap, were made self-consistent with spin–orbit coupling, with no atom moved.", "The crystal has an inversion, which with time reversal keeps every level twofold, so no band's spins are split.", "Coordinates of k are in the reciprocal axes of the conventional cell.", "The remaining notes are on the crystal's structure and ground state.", "The gap in r²SCAN+rVV10 is typically 20 to 30% too narrow, by our tests."], "values": {"r²SCAN_gap_without_the_coupling_eV": 1.37, "r²SCAN_gap_with_the_coupling_eV": 1.35, "valence_top_at": "Γ", "conduction_bottom_at": "zone-boundary point k = (0, 0.5, 1)", "valence_split_off_energy_eV": 0.061, "valence_spin_splitting_meV": 0, "valence_spin_splitting_coefficient_α_eV_Å": 0, "conduction_spin_splitting_meV": 0, "conduction_spin_splitting_coefficient_α_eV_Å": 0}, "structure": {"cell": {"a": 4.016, "c": 37.388}, "sites": [["Y", "6c", 0, 0, 0.0941], ["Zn", "6c", 0, 0, 0.3092], ["P", "6c", 0, 0, 0.3761], ["S", "6c", 0, 0, 0.2069]], "relaxed_in": "r²SCAN+rVV10", "starting_structure": "a calculated one from the Alexandria database"}, "ground_state": {"method": "r²SCAN+rVV10", "program": "dft", "energy_above_hull_meV_per_atom": 80, "magnetic_order": "none"}, "notes_on_the_results": {"notes": ["Without the coupling, the valence edge at Γ has three levels within 18 meV. With it, the second pair of levels there lies 11 meV lower than the first, and the third 69 meV lower. That fits one threefold level which the crystal field has split, with a split-off energy of 61 meV, though the levels' orbitals weren't examined.", "Without the coupling, the conduction edge isn't a threefold level that lies clear of the other bands, so it gets no split-off energy."]}, "run_times": {"this_property": ["r²SCAN single point, 2 runs (8 atoms): 6 s (64 k-points) and 7 s (256 k-points) on 4 vCPUs (AMD EPYC).", "r²SCAN single point with band energies, 2 runs (8 atoms, 64 k-points): 7 s (bands at 8 k-points) and 8 s (bands at 48 k-points) on 4 vCPUs (AMD EPYC).", "r²SCAN+SOC single point with band energies (8 atoms, 64 k-points, with a search for the band edges over many further k-points): 10 s on 16 vCPUs (AMD EPYC).", "Together these used 4.5 vCPU-minutes."]}}